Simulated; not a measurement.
{"fragment": "Al", "formula": "Al", "covered_by": "Al*, 6 in the cell, or 5.6 a nm²", "face": "Rh(211)", "about": "Part of a network of reactions for the thermal atomic layer deposition of Rh on itself. The slab was cut from the crystal at rev-vdW-DF2's lattice (a = 3.811 Å), and is 8.4 Å thick, with its lowest 50% of atoms held. It has (111) terraces three atoms wide, between (100) steps. In rev-vdW-DF2's tests of this slab with Cl, CO and an adatom, a finer k-mesh than the energies' moved an energy of adsorption by up to 0.02 eV (1.3%), a wider cell (where the site was the same) by 0.006 eV (0.4%), and more held layers by 0.03 eV (1.7%), where the percentages are of those energies' mean size. The clean slab has no moment in rev-vdW-DF2, but r²SCAN+rVV10 has a magnetic state that is 2 meV an atom lower, which isn't used.", "method": "Plane-wave PAW DFT in our DFT code. rev-vdW-DF2 made the structures and vibrations, from starts that learned potentials proposed, and r²SCAN+rVV10, optB88-vdW and RPBE are single points on those structures. optB88-vdW is close kin to rev-vdW-DF2, so their agreement shows little. RPBE has no dispersion, so it binds large fragments too weakly, to the slab and to each other. A star marks what is adsorbed. Energies are electronic, with no zero-point energy unless they say so. PET-MAD ran with D3 dispersion. The slab is Rh72, with its lowest 36 atoms held, in a cell of 1.07 nm² by 22.5 Å, with a dipole correction. Its k-mesh is 2×2 shifted for structures and 3×3 for energies, which are extrapolated from a Gaussian smearing of 0.2 eV. Each energy had a search for lower electronic states. rev-vdW-DF2's also tested for a magnet, and the other methods have spin only where it found one. In a bond or a structure the slab's atoms are marked (s) and the layer's (l), and z is from the slab's highest atom under the layer alone. Atoms count as bonded within 1.22 times the sum of their covalent radii plus 0.1 Å, and hollows of different stacking aren't told apart. Wavenumbers are with the slab held still, so by the reduced mass the stretch of a bond to one of its atoms is too low, by up to about half where that atom is much the lighter. The layer is held still too, so the stretch of a heavy atom's bond to one of its light atoms can be several times too low. The layer serves as the surface. Its atoms stay near their places in the lowest arrangement found in which all touch the slab, and none of the slab's moves by over about 1.8 Å. Each energy is taken against that layer alone. Whatever the equation names is added to the whole layer. Whether such a layer would form, or last at a process's temperature, isn't tested here.", "the_layer_alone_in_rev-vdW-DF2": {"copies_by_their_bonds": {"Al to 5 Rh": 6}, "contacts_of_bonding_length_between_copies": {"Al–Al": 6}}, "known_errors": ["Against 9 binding energies of H, O and small molecules on Ru, Rh and Ir, derived from measurements, the mean absolute error was 0.33 eV (29% of the mean size) in rev-vdW-DF2, 0.49 (43%) in r²SCAN+rVV10, 0.33 (29%) in optB88-vdW and 0.29 (25%) in RPBE. In rev-vdW-DF2, all of them were too strong. RPBE's error is mostly that of NH₃ and two alkanes, which it binds too weakly or not at all. In rev-vdW-DF2, 7 differences between them of over 0.2 eV (0.61 on average) were 25% off, and 100% had the right sign. So rev-vdW-DF2 missed our pass mark (0.2 eV and 25%, with differences under 50% off and 85% right in sign). Trends between faces are barely tested. No measured case had a halogen, a precursor or a large ligand, or was on Mo or a compound.", "That check is of clean faces. Among spectators only two values were checked, water's binding among O on Ru and CO's barrier to burning among O on Rh (with 0.44 of a layer, against the measured 0.5), and the mean absolute error was 0.18 eV (20% of the mean size) in rev-vdW-DF2, 0.33 (37%) in r²SCAN+rVV10, 0.18 (21%) in optB88-vdW and 0.27 (30%) in RPBE. These are too few for a pass.", "A lower arrangement may exist. A fragment that is no step's reactant has seldom had such a start.", "Of 161 random states and tops on covered faces, a search twice as long from another seed found one lower by over 0.1 eV for 29 (18%), by 1.12 eV at most, and only a higher one for 25. It found one for 1 of the 2 that had none.", "In 14 random cases with no spin in the narrower cells, VASP's r²SCAN+rVV10 gave the saddles' heights over their two ends within 0.008 eV of this program's on average (1.0% of their mean size), and 0.04 eV at worst."], "search": "The learned potential PET-MAD relaxed 32 starts. Another learned potential relaxed the lowest again, with more starts. DFT relaxed 2 of the proposed structures.", "reaction": "Al(solid) → Al*", "its_energy_eV": {"covered": {"rev-vdW-DF2": -1.38, "r²SCAN+rVV10": -1.45, "optB88-vdW": -1.4, "RPBE": -1.14, "range": "0.31 eV, 23% of their mean size (0.07 eV without RPBE)", "signs": "agree"}, "clean": {"rev-vdW-DF2": -2.13, "r²SCAN+rVV10": -2.21, "optB88-vdW": -2.16, "RPBE": -1.81}}, "rise_from_the_clean_face_eV": {"rev-vdW-DF2": 0.76, "r²SCAN+rVV10": 0.77, "optB88-vdW": 0.76, "RPBE": 0.67, "range": "0.10 eV, 14% of their mean size (0.01 eV without RPBE)", "signs": "agree"}, "in_rev-vdW-DF2": {"bonded": "Al to 2 Al and 3 Rh", "bonded_on_the_clean_face": "Al to 5 Rh", "bonds_to_the_slab_Å": {"Al1–Rh(s)": [2.46, 2.46, 2.48], "Al1–Al(l)": [2.89, 2.89]}, "bader_charge_e": 1.05, "work_function_eV": {"the_layer_alone": 4.76, "with_it": 4.62}, "wavenumbers_cm-1": "168 193 292", "structure_Å": "Al1 0.00 0.00 1.35; Rh(s) -1.17 0.75 -0.67; Rh(s) 0.96 -1.00 -0.67; Rh(s) 1.33 1.63 0.06; Al(l) -0.51 -2.75 0.61; Al(l) -2.59 -1.05 0.61"}, "run_times": ["a search for a fragment's layers with the learned potential PET-MAD (96 atoms): 2,856 s on 16 vCPUs (AMD EPYC).", "anneals by molecular dynamics, and relaxations with a learned potential, and not DFT (78 atoms): 86 s on one shared H100.", "relaxations with a learned potential, and not DFT, 2 runs (78 to 79 atoms): 1 to 5 s each on one shared H100.", "rev-vdW-DF2 relaxation of a slab in our DFT code, 4 runs (78 to 79 atoms): 40 to 121 s each on 16 vCPUs (AMD EPYC, Intel Xeon).", "rev-vdW-DF2 single point on a slab in our DFT code, with a search for lower electronic states, 4 runs (78 to 79 atoms): 23 to 844 s each on 16 vCPUs (AMD EPYC, Intel Xeon).", "a search for a fragment's poses with the learned potential PET-MAD (79 atoms): 76 s on 16 vCPUs (AMD EPYC).", "r²SCAN+rVV10 single point on a slab in our DFT code, with a search for lower electronic states, 2 runs (78 to 79 atoms): 197 to 267 s each on 16 vCPUs (AMD EPYC, Intel Xeon).", "optB88-vdW single point on a slab in our DFT code, with a search for lower electronic states, 2 runs (78 to 79 atoms): 45 to 77 s each on 16 vCPUs (AMD EPYC).", "RPBE single point on a slab in our DFT code, with a search for lower electronic states, 2 runs (78 to 79 atoms): 34 to 48 s each on 16 vCPUs (AMD EPYC, Intel Xeon).", "rev-vdW-DF2 force constants of an adsorbate by finite differences in our DFT code (79 atoms): 107 s on 16 vCPUs (Intel Xeon)."]}